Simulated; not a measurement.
{"formula": "Ta3TeBr7", "space_group": "Cm", "property": "refractive index and optical absorption", "method": {"name": "r²SCAN+rVV10 by independent particles, moved to HSE06's gap, without excitons, local fields, phonons or spin–orbit coupling", "program": "dft", "known_error": "In our tests on 54 crystals with direct gaps over 1.2 eV, it missed the refractive index measured below the gap by 3% on average, while Abbe numbers were about a quarter too high, and absorption near the edge was often only half the measured."}, "notes": ["Local fields would lower the index and the absorption most for light polarised perpendicular to its layers. In our tests on four layered semiconductors, that index less the one within the layers was 0.2 to 0.6 too high, so a large birefringence may be half the real one, and a small one many times too small or of the wrong sign. If p, d or f levels of Te form a band edge, spin–orbit coupling mixes them, which can brighten a weak or forbidden transition, though not one that parity forbids, and can shrink the spread between polarisations.", "The onsets share the error of HSE06's gap. We have no test on such crystals, and in our tests on other compounds of early transition metals HSE06 was usually wider than the measured gap, mostly an edge of absorption, by 0.4 to 1.0 eV.", "Coordinates of k are in the reciprocal axes of the conventional cell."], "caution": "The crystal's structure or ground state is in some doubt; see the notes after the results.", "structure": {"cell": {"a": 12.409, "b": 7.155, "c": 8.964, "beta": 131.32}, "sites": [["Ta", "2a", 0, 0, 0], ["Ta", "4b", 0.204, 0.2022, 0.0029], ["Te", "2a", 0.9869, 0, 0.687], ["Br", "2a", 0.4247, 0, 0.2594], ["Br", "2a", 0.5371, 0, 0.7972], ["Br", "2a", 0.9025, 0, 0.2085], ["Br", "4b", 0.1704, 0.2509, 0.253], ["Br", "4b", 0.2882, 0.2475, 0.796]], "relaxed_in": "r²SCAN+rVV10", "starting_structure": "a calculated one from the Alexandria database"}, "values": {"refractive_index_at_long_wavelengths": 2.61, "electronic_permittivity": 6.81, "refractive_index_at_589_nm": 2.48, "refractive_index_at_589_nm_by_polarisation": {"at 63° from c": 2.45, "along b": 2.48, "at 22° from a": 2.5}, "birefringence_at_long_wavelengths": 0.335, "birefringence_at_589_nm": 0.048, "abbe_number": null, "onset_of_direct_absorption_at_1_per_μm_eV": 1.48, "onset_above_band_gap_eV": 0.02, "onset_of_direct_absorption_at_10_per_μm_eV": 1.58, "direct_absorption_at_589_nm_per_μm": 0, "efficiency_of_an_ideal_solar_cell_0.5_μm_thick_by_direct_absorption_percent": 22.9}, "ground_state": {"method": "r²SCAN+rVV10", "program": "dft", "energy_above_hull_meV_per_atom": 0, "magnetic_order": "none"}, "notes_on_the_results": {"notes": ["Every transition is moved up by 0.58 eV, which makes the least direct gap 1.46 eV, as in HSE06. That is also its band gap.", "The transition across r²SCAN+rVV10's least direct gap, at the zone-boundary point k = (1, 0, −0.5), is weak: its Kane energy 2|p|²/m is 0.15 eV, as a mean over polarisations. The first transition at that point whose mean Kane energy is 1 eV or more lies 2.59 eV higher.", "Some polarisation reaches 1 per μm at 1.46 eV, and at 1.54 eV all of them do, a spread of 0.08 eV. The first polarisation lies at 24° from c and the last at 56° from c, 79° apart.", "Up to 8 eV, the mean ε₂, smoothed by 0.1 eV, has 7 peaks, of which the lowest in energy and the most prominent are 4.8 at 1.7 eV, 1.9 at 2.8 eV, 7.2 at 4.2 eV and 6.3 at 5.4 eV.", "The mean index rises by 0.6427 from 656 to 486 nm, for an Abbe number of 2.3, which doesn't count, since the crystal absorbs at or near those wavelengths.", "Sunlight (AM1.5G) offers 30.6 mA/cm² above the band gap of 1.46 eV, of which a film 500 nm thick on a mirror, with no reflection at its front, absorbs 21.7. With only the radiative loss of a perfect absorber with that gap, a film's efficiency would be 22.9%.", "The remaining notes are on the crystal's structure and ground state.", "At its size, the gap in r²SCAN+rVV10 is typically 20 to 40% too narrow, by our tests, and can be under half the real one."]}, "run_times": {"this_property": ["HSE06 single point with band energies (11 atoms, 60 k-points, bands at 6 k-points): 47 s on 16 vCPUs (Intel Xeon).", "r²SCAN+rVV10 single point with independent-particle optics (11 atoms, 108 k-points, 54-point k-mesh for the optics, 121 bands, k·p interpolation between the k-points): 1.8 min on 4 vCPUs (Intel Xeon).", "r²SCAN+rVV10 single point with independent-particle optics (11 atoms, 108 k-points, 1 k-point for the optics, 33 empty bands): 93 s on 4 vCPUs (Intel Xeon).", "Together these used 26 vCPU-minutes."]}}